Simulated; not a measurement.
{"formula": "Ho3Ga5O12", "space_group": "Ia-3d", "property": "relaxed structure and formation energy", "method": {"name": "r²SCAN", "program": "our DFT code", "known_error": "On compounds of trivalent lanthanides with 4f in the core in our tests, it missed measured volumes by 1.5% and five formation enthalpies by 0.1 eV per atom on average. Its competing phases and elements may have used any of our builds. Put on one zero, their energies agreed within 0.13 meV per atom in nine of ten, but about one magnetic run in fifty ended in another state."}, "notes": ["A learned potential took the relaxation's first steps, and DFT finished it. No distortion of lower symmetry was looked for, except any that an order of spins or orbitals brings, so the crystal may be unstable against one.", "The hull is built from a list of measured and predicted phases of these elements, in the same method. Most of those were relaxed by a learned potential and then loosely by DFT, which in a few left the potential's cell as it was.", "A label such as Ga1 counts that element's sites, in the structure's order.", "Our list of phases has no other structure of this formula, so none was compared.", "Ho is calculated as trivalent, with its 4f electrons held in the core, so their moment and levels are left out. Its PAW file is pslibrary's, regenerated with an added f projector that was set by agreement with VASP.", "Holding 4f in the core leaves false steps in formation energy from one lanthanide to the next. In our tests against measurement, and relative to La₂O₃, the sesquioxides in plain r²SCAN are bound too weakly by 0.4 eV for each Pr, 0.25 for Nd and 0.1 for Sm, and too strongly by up to 0.1 for Tb to Er and 0.2 for Tm. Gd's and Lu's, with 4f in the valence, are 0.15 and 0.2 too weak on that scale. The steps are smaller in alloys. The energy above the hull mostly cancels these steps. A frozen 4f shell overstates the lanthanides' contraction. In our r²SCAN tests against measured cells, insulators' volumes were typically 2% too large with Pr or Nd and 1 to 2% too small with Dy to Tm, against 0.5% too large with Y, La or Lu.", "The gap in r²SCAN is usually too narrow, but the 4f levels that are left out, above all Pr's and Tb's, can really lie inside a wide gap, and make the real one narrower still."], "structure": {"cell": {"a": 12.233}, "sites": [["Ho", "24c", 0.125, 0, 0.25], ["Ga", "16a", 0, 0, 0], ["Ga", "24d", 0.375, 0, 0.25], ["O", "96h", 0.0272, 0.0561, 0.6501]], "relaxed_in": "r²SCAN", "before_relaxation": {"source": "a measured one from the Crystallography Open Database", "space_group": "Ia-3d", "cell": {"a": 12.29}, "sites": [["Ho", "24c", 0.125, 0, 0.25], ["Ga", "16a", 0, 0, 0], ["Ga", "24d", 0.375, 0, 0.25], ["O", "96h", 0.0274, 0.0552, 0.6502]]}}, "values": {"formation_energy_eV_per_atom": -2.847, "energy_above_hull_meV_per_atom": 0, "band_gap_eV": 4.24, "gap_is_direct": true, "least_direct_gap_eV": 4.24, "density_g_per_cm3": 7.51, "volume_Å3_per_atom": 11.44, "magnetic_order_without_4f_moments": "none", "dimensions_of_bonding": 3, "is_polar": false, "nearest_neighbours_Å": {"Ga–O": 1.84, "Ho–O": 2.33}, "neighbours": {"Ho": "8 O (4 at 2.33 and 4 at 2.41 Å)", "Ga1": "6 O at 1.99 Å [GaO₆ octahedron, angles 84 to 96°]", "Ga2": "4 O at 1.84 Å [GaO₄ tetrahedron, angles 99 to 115°]", "O": "2 Ga at 1.84 and 1.99 Å (126° apart) and 2 Ho at 2.33 and 2.41 Å"}, "shortest_distances_of_other_pairs_Å": {"Ho–Ga": 3.06, "Ga–Ga": 3.42, "Ho–Ho": 3.75}, "lowest_mixture_of_other_formulas": [{"formula": "HoGaO3", "space_group": "Pnma", "share_of_atoms": 0.75, "formation_energy_eV_per_atom": -3.04, "structure_is_from": "the Materials Project"}, {"formula": "Ga2O3", "space_group": "C2/m", "share_of_atoms": 0.25, "formation_energy_eV_per_atom": -2.087, "structure_is_from": "the Materials Project"}], "energy_above_that_mixture_meV_per_atom": -45}, "measured": ["Measured at 300 K: a = 12.290 Å (Patzke et al., Zeitschrift für Kristallographie - New Crystal Structures 214, 143, 1999; COD 8101509). The relaxed volume is 1.4% smaller. In the measured cell, the relaxed fractional coordinates put every atom within 0.02 Å of its measured place.", "Measured: volume 11.60 Å³/atom (300 K, diffraction)."], "notes_on_the_results": {"notes": ["Through its 8 O, Ho shares edges with 4 Ho and 6 Ga, and corners with 4 Ga. Through its 6 O, Ga1 shares edges with 6 Ho, and corners with 6 Ga (Ga–O–Ga 126°). Through its 4 O, Ga2 shares edges with 2 Ho, and corners with 4 Ho and 4 Ga (Ga–O–Ga 126°).", "The formation energy is relative to hcp Ho (taken without spin, though weak 5d moments would lower that metal by about 20 meV per atom in r²SCAN with 4f frozen), α-Ga and O₂ molecules.", "The relaxed crystal is itself among the listed phases, one from the Materials Project, and the Materials Project or the COD lists a sample in its space group.", "No moments survive from a start with parallel spins.", "The band gap is direct, at Γ."]}, "run_times": {"relaxation_and_ground_state": ["The learned potential PET-OMat, first guess at the structure, which DFT may not use (80 atoms): 12 s on 4 vCPUs (AMD EPYC).", "Our DFT code, r²SCAN single point, 2 runs (80 atoms): 42 s (4×4×4 k-mesh) and 68 s (3×3×3 k-mesh, spin-polarised) on 4 vCPUs (Intel Xeon 6975P-C).", "Our DFT code, r²SCAN relaxation (80 atoms, 3×3×3 k-mesh, 5 steps): 16 s on 16 vCPUs (AMD EPYC).", "Our DFT code, r²SCAN single point with band energies, 2 runs (80 atoms, 3×3×3 k-mesh): 38 s (bands at 2 k-points) and 41 s (bands at 8 k-points) on 4 vCPUs (Intel Xeon 6975P-C).", "Our DFT code, r²SCAN single point with band energies (80 atoms, 3×3×3 k-mesh, bands at 8 k-points): 3 s on one H100 GPU.", "Together these used 18 vCPU-minutes and 3 s of an H100."]}}